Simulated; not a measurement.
{"formula": "Sc2Ni8P", "space_group": "Amm2", "property": "relaxed structure and formation energy", "method": {"name": "r²SCAN", "program": "dft", "known_error": "On magnetic metals in our tests, it missed measured formation enthalpies by 0.08 eV per atom and volumes by 2% on average. Its competing phases and elements may have used any of our builds. Put on one zero, their energies agreed within 0.13 meV per atom in nine of ten, but about one magnetic run in fifty ended in another state."}, "notes": ["A learned potential took the relaxation's first steps, and DFT finished it. No distortion of lower symmetry was looked for, except any that an order of spins or orbitals brings, so the crystal may be unstable against one.", "The hull is built from a list of measured and predicted phases of these elements, in the same method. Most of those were relaxed by a learned potential and then loosely by DFT, which in a few left the potential's cell as it was.", "In our tests the cohesive energies of 22 transition metals missed by 0.4 eV per atom on average, and a compound carries its elements' errors in proportion.", "The states at the Fermi level are averaged over about 0.1 eV.", "A label such as Ni1 counts that element's sites, in the structure's order.", "The formation energy is relative to hcp Sc (ferromagnetic in r²SCAN, unlike the real metal; the moments lower that metal by about 40 meV per Sc atom), ferromagnetic fcc Ni and black P (measured enthalpies usually start from red P or else from white P, which lies higher).", "Our list of phases has no other structure of this formula, so none was compared."], "caution": "Some of these results are doubtful; see the notes after them.", "values": {"formation_energy_eV_per_atom": -0.465, "energy_above_hull_meV_per_atom": 36, "cohesive_energy_eV_per_atom": 4.89, "band_gap_eV": 0.0, "states_at_fermi_level_per_eV_per_atom": 0.69, "unenhanced_sommerfeld_coefficient_mJ_per_K2_per_mol_of_atoms": 1.62, "density_g_per_cm3": 7.01, "volume_Å3_per_atom": 12.71, "magnetic_order": "ferromagnetic", "kind_of_order_is_decided_in_this_method": false, "net_moment_μB_per_formula_unit": 1.16, "dimensions_of_bonding": 3, "is_polar": true, "nearest_neighbours_Å": {"Ni–P": 2.06, "Ni–Ni": 2.34, "Sc–Ni": 2.67}, "neighbours": {"Sc": "15 Ni at 2.67 to 3.05 Å and 2 P at 2.92 Å", "Ni1": "2 P at 2.23 Å, 6 Ni (2 at 2.44 and 4 at 2.61 Å) and 4 Sc (2 at 3.01 and 2 at 3.03 Å)", "Ni2": "1 P at 2.06 Å, 4 Ni (2 at 2.35 and 2 at 2.44 Å) and 4 Sc at 2.80 Å [1 more P at 2.69 Å]", "Ni3": "8 Ni (6 at 2.34 to 2.36 and 2 at 2.74 Å) and 3 Sc (1 at 2.67, 1 at 2.70 and 1 at 2.73 Å)", "Ni4": "1 P at 2.13 Å, 7 Ni at 2.35 to 2.61 Å and 4 Sc (2 at 3.04 and 2 at 3.05 Å)", "Ni5": "8 Ni at 2.34 to 2.40 Å and 4 Sc (2 at 2.96 and 2 at 3.05 Å) [icosahedron]", "P": "5 Ni (1 at 2.06, 2 at 2.13 and 2 at 2.23 Å) and 4 Sc at 2.92 Å"}, "shortest_distances_of_other_pairs_Å": {"Sc–Sc": 3.73}, "lowest_mixture_of_other_formulas": [{"formula": "ScNi4", "space_group": "C2/m", "share_of_atoms": 0.568, "formation_energy_eV_per_atom": -0.329, "structure_is_by_analogy": true}, {"formula": "Sc3Ni7P4", "space_group": "C2/m", "share_of_atoms": 0.318, "formation_energy_eV_per_atom": -0.986, "structure_is_from": "Alexandria"}, {"formula": "Ni", "share_of_atoms": 0.114}], "energy_above_that_mixture_meV_per_atom": 36}, "structure": {"cell": {"a": 3.812, "b": 15.434, "c": 4.752}, "sites": [["Sc", "4d", 0, 0.1208, 0], ["Ni", "2a", 0, 0, 0.4984], ["Ni", "2b", 0.5, 0, 0.8198], ["Ni", "4d", 0, 0.2059, 0.5046], ["Ni", "4e", 0.5, 0.1156, 0.4984], ["Ni", "4e", 0.5, 0.2474, 0.761], ["P", "2b", 0.5, 0, 0.2532]], "relaxed_in": "r²SCAN", "before_relaxation": {"source": "a calculated one, made by putting other elements into a structure from the Materials Project or the Crystallography Open Database and relaxing it with the learned potential PET-OMat", "space_group": "Amm2", "cell": {"a": 3.848, "b": 15.54, "c": 4.79}, "sites": [["Sc", "4d", 0, 0.1211, 0], ["Ni", "2a", 0, 0, 0.495], ["Ni", "2b", 0.5, 0, 0.8216], ["Ni", "4d", 0, 0.2051, 0.5041], ["Ni", "4e", 0.5, 0.1155, 0.4979], ["Ni", "4e", 0.5, 0.2482, 0.7576], ["P", "2b", 0.5, 0, 0.2545]]}}, "notes_on_the_results": {"notes": ["The magnetic order is undecided, since the lowest states are too close to rank with confidence. DFT often gives a metal weak moments that the real one lacks, so this one's may not be real."]}, "run_times": {"relaxation_and_ground_state": ["The learned potential PET-OMat, first guess at the structure, which DFT may not use (11 atoms): 8 s on 4 vCPUs (Intel Xeon).", "r²SCAN single point, 7 runs (11 atoms): from 15 s (240 k-points, light settings) to 46 s (640 k-points) on 4 vCPUs (AMD EPYC), summing to 3.5 min.", "r²SCAN single point, 14 runs (spin-polarised): from 16 s (11 atoms, 240 k-points, light settings) to 67 s (22 atoms, 144 k-points, light settings) on 16 vCPUs, summing to 8.0 min.", "r²SCAN relaxation, 3 runs: from 23 s (11 atoms, 640 k-points, 4 steps) to 1.9 min (22 atoms, 320 k-points, spin-polarised, 4 steps) on 16 vCPUs (AMD EPYC), summing to 2.8 min.", "r²SCAN single point, 6 runs (spin-polarised, light settings): from 99 s (22 atoms, 128 k-points) to 2.7 min (11 atoms, 240 k-points) on 16 vCPUs (AMD EPYC), summing to 13 min.", "r²SCAN single point with band energies (11 atoms, 640 k-points, bands at 286 k-points, spin-polarised): 47 s on 16 vCPUs (AMD EPYC).", "Together these used 6.7 vCPU-hours."]}}